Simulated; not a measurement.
{"formula": "Mg4MnTe5", "space_group": "I-4", "property": "dielectric response", "method": {"name": "r²SCAN+rVV10 finite displacements for the vibrations and the Born charges, by forces and Berry phases, and HSE06 perturbation theory for the electronic permittivity, at 0 K, in its magnetic order", "program": "dft", "known_error": "In our tests of this method on magnetic insulators in which HSE06 gave a value, most of them with a U, the electronic permittivity was typically 5% from the measured one (12 crystals, whose mean errors reached 10%), and the static one typically 7% (15, many measured at room temperature, whose mean errors reached 21%)."}, "notes": ["The indices and the reflectance, at normal incidence, hold well below the gap and above the vibrations, and the polarisability is by Clausius and Mossotti's relation.", "Tensors have x along a and y in the plane of a and b, and a Born tensor is that of the atom at its site's listed position, with a row for each direction of the field. An element's sites are numbered in the structure's order.", "The listed frequencies are harmonic, at Γ and transverse, with each degenerate set given once. Stability away from Γ wasn't calculated.", "The static permittivity is for a cell that keeps its shape, so it leaves out any part from a piezoelectric strain.", "The values leave out spin–orbit coupling.", "The remaining notes are on the crystal's structure and ground state.", "Without a U, the gap in r²SCAN+rVV10 of a compound with moments on an open d shell can be several times too narrow.", "With spin–orbit coupling a gap in r²SCAN+rVV10 is usually too narrow, so it needn't be nearer the real one than the gap without.", "r²SCAN+rVV10 can choose the wrong magnetic order, or give one to a crystal that really has none."], "caution": "Some of these results are doubtful; see the notes after them.", "values": {"static_permittivity": 7.36, "electronic_permittivity": 5.15, "ionic_permittivity": 2.2, "refractive_index": 2.27, "principal_refractive_indices": [2.27, 2.27, 2.27], "birefringence": 0.0, "reflectance_below_the_gap": 0.151, "electronic_polarisability_Å3_per_formula_unit": 45.7, "static_permittivity_tensor": [[7.36, 0, 0], [0, 7.36, 0], [0, 0, 7.36]], "electronic_permittivity_tensor": [[5.15, 0, 0], [0, 5.15, 0], [0, 0, 5.15]], "born_charges_e": [{"site": "Mg", "mean": 1.92, "tensor": [[1.87, 0.07, 0.08], [0.07, 1.97, 0], [-0.09, 0, 1.93]]}, {"site": "Mn", "mean": 1.77}, {"site": "Te1", "mean": -1.92, "tensor": [[-1.93, 0.02, 0], [-0.02, -1.93, 0], [0, 0, -1.91]]}, {"site": "Te2", "mean": -1.89, "tensor": [[-1.85, 0.08, 0.05], [0.09, -1.93, -0.1], [0.02, -0.11, -1.89]]}], "infrared_active_frequencies_cm-1": [59, 60, 69, 71, 112, 113, 186, 186, 236, 238, 242, 242, 256, 258], "permittivity_that_each_adds": [0.0, 0.0, 0.0, 0.0, 0.0, 0.0, 0.13, 0.25, 0.01, 0.52, 0.44, 0.56, 0.26, 0.04], "other_optical_frequencies_cm-1": [61, 72, 117, 234, 240, 265], "highest_polar_longitudinal_frequency_cm-1": 286}, "structure": {"cell": {"a": 10.139, "c": 6.414}, "sites": [["Mg", "8g", 0.1003, 0.299, 0.4995], ["Mn", "2a", 0, 0, 0], ["Te", "2c", 0, 0.5, 0.25], ["Te", "8g", 0.0981, 0.8026, 0.7545]], "relaxed_in": "r²SCAN+rVV10", "starting_structure": "a calculated one, made by putting other elements into a structure from the Materials Project or the Crystallography Open Database and relaxing it with the learned potential PET-OMat"}, "ground_state": {"method": "r²SCAN+rVV10", "program": "dft", "energy_above_hull_meV_per_atom": 11, "magnetic_order": "antiferromagnetic"}, "notes_on_the_results": {"notes": ["Those differ slightly, which adds to the error of any difference between the runs, and can by itself fail a check.", "Perturbation theory here doesn't take r²SCAN with spin, so the electronic permittivity is HSE06's, on the same structure. The field's k-mesh was a little too coarse. So HSE06's response is corrected by half of the change that PBEsol+U shows from that mesh to a converged one, since HSE06's electronic permittivity changed by about that share in our tests. Uncorrected, the mean electronic permittivity is 5.01.", "Of the 2.20 that the ions add to the mean permittivity, 0.56 comes from the vibration at 242 cm⁻¹ (kinetic energy 84% Mg and 16% Te), 0.52 from that at 238 cm⁻¹ (84% Mg and 16% Te) and 0.44 from that at 242 cm⁻¹ (86% Mg and 14% Te). The lowest vibration that adds 0.1 or more is at 186 cm⁻¹ (72% Mn and 28% Te), and adds 0.13. The polar vibrations' mean frequency, weighted by what each adds and taken over inverse squares, is 229 cm⁻¹.", "The lowest optical vibration's kinetic energy is 75% Te and 15% Mn, and the highest one's 98% Mg.", "For comparison, the crystal was relaxed again and calculated wholly in PBEsol, with a U of 3.9 eV on Mn, without dispersion forces. Its volume there is 0.4% larger. Its gap on the k-mesh is then 2.30 eV. That gives a mean electronic permittivity of 5.80 and a static one of 8.07, with the lowest vibration at 55 cm⁻¹. That relaxation, and any run in PBEsol with phonons or Berry phases, count in this record's times, but not in its values.", "The remaining notes are on the crystal's structure and ground state.", "The ground state's band edges weren't searched for again with spin–orbit coupling, so its gap with that may be too wide."]}, "run_times": {"this_property": ["r²SCAN+rVV10 finite-difference Γ-point phonons with their ground state (20 atoms, 24 k-points, spin-polarised): 4.8 min on 16 vCPUs (AMD EPYC).", "r²SCAN+rVV10 single point with Berry-phase polarisation, 6 runs (20 atoms, 45 k-points, spin-polarised): 1.7 to 3.5 min each on 4 vCPUs, summing to 15 min.", "r²SCAN+rVV10 single point with Berry-phase polarisation, 9 runs (20 atoms, 45 k-points, spin-polarised): 17 to 90 s each on 16 vCPUs, summing to 6.0 min.", "r²SCAN+rVV10 single point with Berry-phase polarisation, 2 runs (20 atoms, 45 k-points, spin-polarised): 4 to 5 s each on one H100 GPU.", "HSE06 single point (20 atoms, 8 k-points, spin-polarised): 50 s on 16 vCPUs (AMD EPYC).", "HSE06 DFPT permittivity and Born charges with their ground state (20 atoms, 8 k-points, spin-polarised): 36 min on 32 vCPUs (AMD EPYC).", "PBEsol+U single point, 3 runs (20 atoms, spin-polarised): from 18 s (16 k-points) to 38 s (54 k-points) on 4 vCPUs (AMD EPYC), summing to 86 s.", "PBEsol+U single point with band energies, 2 runs (20 atoms, 72 k-points, spin-polarised): 42 s (bands at 3 k-points) and 74 s (bands at 27 k-points) on 4 vCPUs.", "PBEsol+U single point with band energies, 2 runs (20 atoms, 54 k-points, spin-polarised): 14 s (bands at 3 k-points) and 33 s (bands at 27 k-points) on 16 vCPUs (AMD EPYC).", "PBEsol+U DFPT permittivity and Born charges with their ground state (20 atoms, 8 k-points, spin-polarised): 13 min on 4 vCPUs (Intel Xeon 6975P-C).", "PBEsol+U DFPT permittivity and Born charges with their ground state (20 atoms, 24 k-points, further k-points of its own for the field's response, spin-polarised): 3.9 min on 4 vCPUs (AMD EPYC 9R45).", "PBEsol+U relaxation (20 atoms, 16 k-points, spin-polarised, 4 steps): 13 s on 16 vCPUs (AMD EPYC).", "PBEsol+U DFPT Γ-point phonons, permittivity and Born charges with their ground state (20 atoms, 24 k-points, further k-points of its own for the field's response, spin-polarised): 17 min on 4 vCPUs (Intel Xeon Platinum 8259CL).", "Together these used 26 vCPU-hours and 8 s of an H100."]}}